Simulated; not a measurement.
{"formula": "Sc2RuAu", "space_group": "P4/mmm", "property": "optical response and colour of a metal", "method": {"name": "r²SCAN", "program": "dft", "known_error": "In our tests on 21 metals, its reflectance near 633 nm missed the measured one by 4 percentage points in the median, but by 19 to 28 in copper, TiN and AuAl₂, and in an earlier test by 38 in VN."}, "notes": ["The spectrum is that of independent particles, without local fields or spin–orbit coupling. The free electrons' damping isn't calculated, but taken as 0.1 eV. The transitions between bands are smeared by 0.1 eV, and their lifetimes, which would smooth peaks and dips, are left out.", "A reflectance is a flat surface's at normal incidence, and the colour is that of its mirror reflection in daylight. They and ε are means over polarisations. The film is free-standing and has that mean ε, and the sunlight is AM1.5G. The sphere is far smaller than the wavelength, and a value for a range is a mean over photon energy. The dip is the lowest clear local minimum from 390 to 750 nm, and its place is only rough.", "r²SCAN puts the filled d bands of Au too high, so any transitions from them begin too low, in a true metal by some tenths of an eV.", "The lowest plasmon is taken as the first energy at which ε₁ rises through zero with an ε₂ under 2, or under 5 if that zero is sharp. The strongest peak of energy loss can lie far higher. Over 8 eV ε₁ often grazes zero, so the plasmon can be many eV wide, and another zero could have counted. Its energy hasn't been tested against measurement."], "caution": "The crystal's structure or ground state is in some doubt; see the notes after the results.", "structure": {"cell": {"a": 4.59, "c": 3.357}, "sites": [["Sc", "2e", 0, 0.5, 0.5], ["Ru", "1a", 0, 0, 0], ["Au", "1c", 0.5, 0.5, 0]], "relaxed_in": "r²SCAN", "starting_structure": "a calculated one from the Alexandria database"}, "values": {"unscreened_plasma_energy_of_free_electrons_eV": 5.55, "least_unscreened_plasma_energy_over_polarisations_eV": 5.3, "polarisation_of_plasmon_and_onset": "none, as they are those of the mean ε", "lowest_plasmon_eV": 12.61, "interband_onset_eV": null, "reflectance_percent": {"450 nm": 43, "550 nm": 39, "633 nm": 49, "650 nm": 51}, "permittivity_at_633_nm": {"ε1": -2.6, "ε2": 11}, "dip_in_reflectance": {"wavelength_nm": 560, "reflectance_percent": 39}, "interband_ε2": {"0.5 eV": 58, "0.75 eV": 36, "1 eV": 18, "1.25 eV": 16, "1.5 eV": 16, "2 eV": 9.9, "3 eV": 14, "5 eV": 8.5}, "plasmonic_quality_−ε1/ε2_at_633_nm": 0.24, "colour_CIELAB": {"L*": 70, "a*": 6, "b*": -2, "C*": 6}, "sunlight_absorbed_by_an_opaque_piece_percent": 42, "daylight_through_a_10_nm_film_percent": 39, "width_of_hyperbolic_range_eV": 0.0, "absorption_of_a_small_sphere_in_water_um2_per_um3": {"400 to 700 nm": 17, "700 to 1350 nm": 7.3}, "mean_interband_ε2_from_800_to_2500_nm": 27}, "ground_state": {"method": "r²SCAN", "program": "dft", "energy_above_hull_meV_per_atom": 71, "magnetic_order": "none"}, "notes_on_the_results": {"notes": ["The free electrons' plasma energy is 5.55 eV (5.7 across c and 5.3 along c). The mean ε₁ first rises through zero at 2.08 eV, but with an ε₂ of 9.7 that is too damped to count as a plasmon. The lowest zero that is sharp, or has little loss, is the plasmon at 12.61 eV.", "Up to 8 eV, the mean ε₂ of the transitions between bands has local peaks of 15 at 3.4 eV and 6.2 at 7.4 eV. It is already over 1 at 0.3 eV, the lowest energy that is looked at, so no onset is given. A clear window, in which it stays under 1 just above the plasmon, is looked for only where the plasmon lies under 5 eV.", "At 633 nm, by axis, ε is −0.95 + 10i across c and −6.0 + 12i along c. Depending on the polarisation, it reflects 45% across c and 58% along c, a contrast of 13 points.", "Between 0.5 and 5 eV, a small sphere of it in water absorbs with its most prominent peak at 2.04 eV, where its cross-section for each volume is 20 μm² per μm³ and ε is −3.7 + 10i for the polarisation that absorbs most. By 5 eV that cross-section has risen further, to 61. The sphere's plasmon needs ε₁ near −3.5 and a small ε₂.", "From 6.41 eV to 6.70 eV, ε₁ is negative for one polarisation and positive for another, and that is the widest of several such stretches. But to count as hyperbolic it has to be larger in size than ε₂ in both, and no such range is 0.05 eV wide. Within that stretch it comes nearest at 6.52 eV, where ε is −0.80 + 4.7i across c and 0.68 + 5.9i along c.", "The remaining notes are on the crystal's structure and ground state.", "The crystal lies 71 meV per atom above another structure of this formula, one from Alexandria in space group P4/mmm too but with its atoms arranged differently."]}, "run_times": {"this_property": ["r²SCAN single point with independent-particle optics (4 atoms, 800 k-points, 200-point k-mesh for the optics, 67 bands, k·p interpolation between the k-points): 66 s on 4 vCPUs (Intel Xeon)."]}}